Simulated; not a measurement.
{"defect": "interstitial O", "place": "0.7 Å into the Si from interface 2, Si(111) under SiO₂", "stack": "SiO₂ on Si(111)", "series": ["interstitial O in a stack of SiO₂ on Si(111), by its depth at interface 2, Si(111) under SiO₂"], "model": "The clean cell has 273 atoms and is 11.5 × 13.3 Å in the plane. It repeats 18 Å of Si and 12 Å of amorphous SiO₂, with no vacuum. In the plane the Si has r²SCAN's lattice constant (a = 5.444 Å). The film is one small, fully bonded network of about 2.3 g/cm³, which stands in for the glass. The channel's atoms with one, two and three bonds to O number 10, 1 and 0 at interface 1, and 10, 0 and 0 at interface 2. The cell is one of 48 networks that were annealed by switching bonds under a model of springs, with six H atoms on chosen sorts of site. The learned potential PET-MAD relaxed the lowest, and r²SCAN chose among eight for a low energy, a clean gap, a small field in the channel and a usual density. The cell was aged until 47 anneals and pushes with PET-MAD proposed nothing that r²SCAN put 0.01 eV lower. r²SCAN then relaxed its atoms and its period. A real interface has many local structures, and this is only one.", "method": "Plane-wave PAW DFT in our DFT code, with waves that fade out about a cutoff of 510 eV and end at 561, the one k-point (¼, ¼, ¼) and 0.01 eV of Gaussian smearing. The meta-GGA r²SCAN and the screened hybrid HSE06 each relaxed all the atoms, at a fixed lattice. The learned potential PET-MAD, which knows no charge, relaxed 78 starts near this site and proposed 24 forms. Rough neutral single points, and then the relaxed states' orbitals, suggested which charges could be stable with the Fermi level between about -1.6 and 2.7 eV on HSE06's scale below. No charge past ±4 was tried, nor past ±2 in a cell that differs from the clean one only by an O atom or an added H. r²SCAN relaxed the likeliest forms, and some that were built by rule, with the charge +1, 0, −1 or −2. In each charge that it held, it also relaxed any new form among the lowest two that another learned potential found from those forms and 32 or more distortions. That search had two rounds, whose starts and forms are counted together, repeats included. The second had more and other distortions, and handed up to twice as many forms to r²SCAN. HSE06 relaxed the lowest of them and further starts, with the charge +1, 0, −1 or −2. Each charge's lowest state was then solved again, in every functional, with a free spin and a search for lower electronic states. A charge counts only if it stays at the defect. Its periodic images are removed by this study's own solution of Komsa and Pasquarello's model, with a Gaussian charge and a fitted dipole between layers of calculated permittivity, lined up at the far atoms. As a check, HSE06 relaxed each state again in a cell of twice the area, without that search. A layer's band edges are calculated apart, in the same functional on a k-mesh, and lined up by the potential at its inner atoms. They are the bulk material's, and lack a thin layer's confinement, though a monolayer's are those of the lone sheet. A crystal's have r²SCAN's shift from spin–orbit coupling, which nothing else has, and a glass's lie in the tails of its bands. No energy has vibrations or temperature.", "known_errors": "Against 10 measured levels of dangling bonds at Si and SiC under SiO₂, HSE06 was 0.58 eV off on average (28% of the gap). That failed our check, as it did no better between like cases than predicting no change. On Si its +1/0 levels were on average 0.31 eV too low (28%), and its 0/−1 levels 0.13 eV too high (12%). On SiC those of a C adatom over a second-layer C, which may not be the measured centre, were 2.01 eV too high (62%). Against 46 measured levels of main-group defects in bulk crystals, placed in the middle of such stacks' channels, HSE06 gave a value for 43, and was 0.13 eV off on average (7% of the gap). That missed our marks, but beat predicting no change between like cases. Against 24 measured levels of transition metals placed likewise, HSE06 was 0.18 eV off on average (13% of the gap). That passed our check. Against 9 measured levels in insulators, which are less surely assigned, HSE06 gave a value for 7, and was 0.54 eV off on average (8% of the insulator's calculated gap), mostly too low. That missed our marks, but beat predicting no change between like cases. Against 36 measured valence offsets at insulators, HSE06 was 0.73 eV off on average (36% of their size), mostly too low. That missed our marks, but beat predicting no change between like cases. HSE06's isotropic hyperfine couplings were a median of 22% from 9 measured ones. That missed our marks, but beat predicting no change between like cases. This stack's HSE06 barrier for holes from Si into amorphous SiO₂, as a mean over its interfaces, is 0.90 eV (20%) under the median of 4 laboratories' measurements. This stack's HSE06 barrier for electrons from the valence edge of Si into amorphous SiO₂, as a mean over its interfaces, is 0.34 eV (8%) under the median of 2 laboratories' measurements. A 4×4 k-mesh moved r²SCAN's formation energies of seven defects by up to 0.03 eV (about 1%) in a stack on Si that is 12 Å wide, and a Si vacancy's by 0.18 eV (about 5%) in one of 11 Å. The search for forms had one round unless the method says two, and it can miss a lower one, above all in a glass. After one round, a harder search put some charge over 0.1 eV lower in r²SCAN in 18 of 70 random defects, by 0.55 eV on average (19% of those formation energies) and up to 1.3. After two, a third round did so in 8 of 50 others, by 0.47 eV on average (23% of those formation energies) and up to 1.0. A state with fewer than two unpaired electrons had our DFT code's light search for lower electronic states, and its standard one lowered none of 180 such states. In 139 defects, VASP's r²SCAN levels on the same structures differed by 0.02 eV on average (0.8% of the first layer's HSE06 gap).", "notes": ["In HSE06's charge −1 and −2 the defect's rebonding has left Si20 short of a bond, about 5 Å away and 1.5 Å into the Si from interface 2, Si(111) under SiO₂. In charge −1 an unpaired electron is centred there. A carrier on such an atom counts as staying at the defect, but the place given and the model of the images don't follow it there. ", "In HSE06's charge 0 the added atom has displaced one of the stack's own, which leaves O262 as the interstitial. ", "The defect may have further levels in its own layer's wider gap, since a charge whose orbital lies in the bands of Si can't be kept on it here.", "In charge −1 it lies 0.5 Å into the amorphous SiO₂ from interface 2, Si(111) under SiO₂.", "In charge −2 it lies 0.4 Å into the amorphous SiO₂ from interface 2, Si(111) under SiO₂.", "At a level outside the gap of Si, one of the two charges would in time give its carrier to those bands. It stays at the defect here, since this thin cell's gap is wider or its own atoms hold it."], "conventions": "Edges, levels and orbitals count from each functional's own valence edge of Si, where that layer comes nearest to the defect. A formation energy has the Fermi level there, and exchanges atoms with O₂ molecules. Atoms keep their numbers in the clean stack. The near atoms' places count from the defect's centre, with z across the layers. Each is at its periodic image nearest that, so a bond may cross the cell's edge. An IAO charge is an atom's charge in our DFT code's intrinsic atomic orbitals. A distortion includes any shift of whole layers against each other, which so small a cell can exaggerate.", "band_edges_eV": {"HSE06": {"Si": {"valence": 0.0, "conduction": 1.13}, "amorphous SiO₂": {"valence": -3.64, "conduction": 3.84}}, "HISS": {"Si": {"valence": 0.0, "conduction": 1.41}, "amorphous SiO₂": {"valence": -4.14, "conduction": 4.4}}, "TASK": {"Si": {"valence": 0.0, "conduction": 1.0}, "amorphous SiO₂": {"valence": -3.39, "conduction": 5.11}}, "r²SCAN": {"Si": {"valence": 0.0, "conduction": 0.76}, "amorphous SiO₂": {"valence": -3.05, "conduction": 3.31}}, "G₀W₀ from HSE06, in the bulk crystal, on HSE06's scale, with no like correction to the defect's levels": {"known_error": "G₀W₀'s edges aren't shown to be better than the hybrids'. It has no vertex terms or vibrations, its gap of Si is 1.41 eV, or 26% over the 1.12 measured at room temperature, and a start from r²SCAN made seven crystals' gaps 6 to 15% narrower.", "Si": {"valence": -0.55, "conduction": 0.86}}}, "lowest held charges as the Fermi level rises through the gap of Si": {"HSE06": ["0"], "HISS": ["0"], "TASK": ["0"], "r²SCAN": ["0"]}, "charge_transition_levels": [{"charges": "0/−1", "eV": {"HSE06": 3.26, "HISS": 3.75, "TASK": 3.22, "r²SCAN": 2.83}, "against Si": {"over the conduction edge": ["HSE06", "HISS", "TASK", "r²SCAN"]}, "in_HSE06": {"both_charges_can_be_the_lowest": false, "mass_weighted_distortion_angstrom_root_u": 18.2, "note": "The two charges differ in their bonds, so the distortion and any relaxation energy include that rebonding, which may have a barrier.", "from the edges of Si, eV": {"over_valence": 3.26, "under_conduction": -2.14}, "from the edges of amorphous SiO₂, eV": {"over_valence": 6.9, "under_conduction": 0.57}, "at the fixed atoms of charge −1": {"vertical_level_eV": 0.58, "relaxation_energy_eV": 2.68}, "eV in a cell of twice the area": 3.29}}, {"charges": "0/−2", "eV": {"HSE06": 2.32, "HISS": 2.73, "TASK": 2.23, "r²SCAN": 1.96}, "against Si": {"over the conduction edge": ["HSE06", "HISS", "TASK", "r²SCAN"]}, "in_HSE06": {"both_charges_can_be_the_lowest": true, "mass_weighted_distortion_angstrom_root_u": 18.3, "note": "The two charges differ in their bonds, so the distortion and any relaxation energy include that rebonding, which may have a barrier.", "from the edges of Si, eV": {"over_valence": 2.32, "under_conduction": -1.2}, "from the edges of amorphous SiO₂, eV": {"over_valence": 5.96, "under_conduction": 1.51}, "eV in a cell of twice the area": 2.28}}, {"charges": "−1/−2", "eV": {"HSE06": 1.38, "HISS": 1.71, "TASK": 1.23, "r²SCAN": 1.09}, "against Si": {"over the conduction edge": ["HSE06", "HISS", "TASK", "r²SCAN"]}, "in_HSE06": {"both_charges_can_be_the_lowest": false, "mass_weighted_distortion_angstrom_root_u": 2.3, "from the edges of Si, eV": {"over_valence": 1.38, "under_conduction": -0.26}, "from the edges of amorphous SiO₂, eV": {"over_valence": 5.02, "under_conduction": 2.45}, "eV in a cell of twice the area": 1.27}}], "U = E(q+1) + E(q−1) − 2E(q), in eV, by q": {"−1": {"HSE06": -1.88, "HISS": -2.03, "TASK": -1.99, "r²SCAN": -1.75}}, "charge_states": [{"charge": "0", "formation_energy_eV": {"HSE06": -3.19, "HISS": -3.48, "r²SCAN": -3.34}, "in_HSE06": {"net_spin_moment_mu_B": 0, "atoms": [{"atom": "O274", "bonds_angstrom": {"Si177": 1.611, "Si12": 1.656}, "bond_angles_degrees": [143.8], "iao_charge": -0.9}, {"atom": "Si3", "bonds_angstrom": {"O262": 1.606, "O234": 1.633, "Si15": 2.313, "Si21": 2.357}, "bond_angles_degrees": [103.6, 106.1, 106.7, 110.4, 113.7, 115.8], "iao_charge": 1.06, "iao_charge_in_the_clean_stack": 0.59}, {"atom": "Si20", "bonds_angstrom": {"O262": 1.631, "Si12": 2.321, "Si9": 2.325, "Si32": 2.336}, "bond_angles_degrees": [98.5, 98.7, 113.0, 114.5, 114.6, 115.6], "iao_charge": 0.52, "iao_charge_in_the_clean_stack": -0.11}, {"atom": "Si12", "bonds_angstrom": {"O274": 1.656, "Si20": 2.321, "Si23": 2.321, "Si24": 2.378}, "bond_angles_degrees": [103.8, 105.2, 111.3, 111.9, 112.0, 112.0], "iao_charge": 0.56, "iao_charge_in_the_clean_stack": 0.59}, {"atom": "O262", "bonds_angstrom": {"Si3": 1.606, "Si20": 1.631}, "bond_angles_degrees": [152.5], "iao_charge": -0.91, "iao_charge_in_the_clean_stack": -0.9}, {"atom": "Si177", "bonds_angstrom": {"O274": 1.611, "O237": 1.623, "O206": 1.623, "O212": 1.633}, "bond_angles_degrees": [106.1, 106.2, 107.9, 108.3, 111.9, 116.0], "iao_charge": 1.82, "iao_charge_in_the_clean_stack": 1.82}], "new_bonds_angstrom": {"Si3–O262": 1.61, "Si12–O274": 1.66, "Si20–O262": 1.63, "Si177–O274": 1.61}, "broken_bonds_angstrom": {"Si3–Si20": 3.14, "Si12–O262": 3.03, "Si177–O262": 3.76}, "largest_move_of_a_host_atom_angstrom": {"within 5 Å": 3.32, "beyond": 0.23}, "included_correction_for_periodic_images_eV": 0.0, "near_atoms_angstrom": {"O274": [0.0, 0.0, 0.0], "Si177": [-0.18, -0.91, -1.32], "Si12": [-0.24, 0.04, 1.64], "O206": [-0.58, 0.06, -2.55], "O237": [-1.45, -1.9, -1.09], "O212": [1.12, -1.88, -1.56], "Si20": [1.71, -0.88, 2.51], "O262": [1.75, -2.25, 1.62], "Si23": [-0.28, 2.22, 2.43], "Si24": [-2.17, -1.18, 2.29], "H148": [3.6, 0.03, 0.23], "Si180": [-1.97, 0.76, -2.99], "O227": [1.6, 3.32, 0.03], "O198": [-2.28, 2.99, -0.02], "O263": [-3.16, 0.02, -2.22], "O242": [2.02, 0.43, -3.42], "O222": [-2.01, 2.32, -2.58], "Si9": [3.67, 0.09, 1.72], "Si3": [1.77, -3.85, 1.47], "O234": [1.93, -4.08, -0.14], "Si32": [1.7, -1.17, 4.82], "Si21": [-0.22, -4.65, 2.44], "Si15": [3.69, -4.72, 2.43]}}, "change of HSE06's formation energy in a cell of twice the area, eV": -0.02, "higher_forms_without_the_electronic_search": {"HSE06": [{"eV_higher": 0.06, "net_spin_moment_mu_B": 0, "new_bonds_angstrom": {"Si12–O274": 1.62, "Si23–O262": 1.64, "Si177–O274": 1.6}, "broken_bonds_angstrom": {"Si12–Si23": 3.1, "Si177–O262": 3.91}}], "r²SCAN": [{"eV_higher": 0.04, "net_spin_moment_mu_B": 0, "new_bonds_angstrom": {"Si12–O274": 1.62, "Si23–O262": 1.64, "Si177–O274": 1.61}, "broken_bonds_angstrom": {"Si12–Si23": 3.09, "Si177–O262": 3.9}}, {"eV_higher": 0.15, "net_spin_moment_mu_B": 0, "new_bonds_angstrom": {"Si12–O274": 1.64, "Si20–O262": 1.63, "Si177–O274": 1.62}, "broken_bonds_angstrom": {"Si12–Si20": 3.12, "Si177–O262": 3.34}}, {"eV_higher": 0.18, "net_spin_moment_mu_B": 0, "new_bonds_angstrom": {"Si8–O274": 1.63, "Si22–O198": 1.64, "Si164–O274": 1.61}, "broken_bonds_angstrom": {"Si8–Si22": 3.09, "Si164–O198": 3.56}}, {"eV_higher": 0.22, "net_spin_moment_mu_B": 0, "new_bonds_angstrom": {"Si4–O274": 1.61, "Si23–O274": 1.64}, "broken_bonds_angstrom": {"Si4–Si23": 3.08}}, {"eV_higher": 2.2, "net_spin_moment_mu_B": 0, "new_bonds_angstrom": {"Si10–Si185": 2.37, "Si10–O274": 1.64, "Si12–O274": 1.63, "Si17–O226": 1.66, "Si20–Si24": 2.5}, "broken_bonds_angstrom": {"Si10–Si17": 3.18, "Si10–Si24": 4.14, "Si12–Si20": 3.36, "Si185–O226": 3.2}}, {"eV_higher": 2.6, "net_spin_moment_mu_B": 0, "new_bonds_angstrom": {"Si10–O274": 1.63, "Si12–Si177": 2.38, "Si12–O274": 1.64, "Si17–Si24": 2.48, "Si20–O262": 1.67}, "broken_bonds_angstrom": {"Si10–Si17": 3.37, "Si12–Si20": 3.13, "Si12–Si24": 3.98, "Si177–O262": 3.14}}, {"eV_higher": 5.01, "net_spin_moment_mu_B": 0, "new_bonds_angstrom": {"Si164–O274": 1.65, "O198–O274": 1.5}, "broken_bonds_angstrom": {"Si164–O198": 2.31}}]}}, {"charge": "−1", "formation_energy_eV": {"HSE06": 0.08, "HISS": 0.27, "r²SCAN": -0.51}, "in_HSE06": {"net_spin_moment_mu_B": 1, "atoms": [{"atom": "O274", "bonds_angstrom": {"Si12": 1.66, "Si10": 1.725}, "bond_angles_degrees": [116.2], "iao_charge": -0.93}, {"atom": "Si20", "bonds_angstrom": {"Si32": 2.329, "Si9": 2.339, "Si3": 2.341}, "bond_angles_degrees": [107.8, 108.7, 110.2], "iao_charge": -0.13, "iao_charge_in_the_clean_stack": -0.11}, {"atom": "Si12", "bonds_angstrom": {"O262": 1.65, "O274": 1.66, "Si24": 2.336, "Si23": 2.362}, "bond_angles_degrees": [85.2, 102.5, 106.1, 112.4, 115.1, 127.3], "iao_charge": 0.99, "iao_charge_in_the_clean_stack": 0.59}], "new_bonds_angstrom": {"Si10–O274": 1.73, "Si12–O274": 1.66}, "broken_bonds_angstrom": {"Si12–Si20": 3.23}, "largest_move_of_a_host_atom_angstrom": {"within 5 Å": 0.85, "beyond": 0.15}, "hirshfeld_spins": {"Si20": 0.39, "Si17": 0.09, "Si24": 0.06, "Si12": 0.06}, "hyperfine_couplings_MHz": [{"atom": "Si20", "isotope": "Si-29", "isotropic": -220.6, "principal_values": [-324.4, -168.8, -168.7]}, {"atom": "Si17", "isotope": "Si-29", "isotropic": -33.4, "principal_values": [-59.7, -20.9, -19.6]}, {"atom": "Si12", "isotope": "Si-29", "isotropic": -47.8, "principal_values": [-51.1, -47.1, -45.3]}, {"atom": "Si24", "isotope": "Si-29", "isotropic": -22.0, "principal_values": [-38.1, -14.5, -13.2]}], "localised_orbitals": [{"eV": 0.72, "spin": "up", "filling": 1.0, "share_on_the_near_atoms": 0.58, "largest_shares": {"Si20": 0.21, "Si17": 0.13, "Si24": 0.09, "Si10": 0.07}}], "included_correction_for_periodic_images_eV": 0.08, "near_atoms_angstrom": {"O262": [0.09, -0.17, 0.0], "Si12": [-0.91, 0.18, 1.26], "Si177": [-0.22, -0.87, -1.43], "O274": [-2.34, 0.54, 0.49], "O206": [-0.64, 0.21, -2.55], "O237": [-1.47, -1.89, -1.3], "O212": [1.07, -1.77, -1.81], "Si23": [-0.27, 2.14, 2.4], "Si20": [1.75, -1.19, 2.47], "Si24": [-2.2, -1.32, 2.51], "H148": [3.63, -0.12, 0.21], "O227": [1.55, 3.31, 0.0], "Si180": [-2.05, 0.89, -2.98], "O198": [-2.12, 3.29, 0.02], "O263": [-3.28, 0.18, -2.27], "Si10": [-3.79, 0.16, 1.35], "O242": [2.04, 0.43, -3.46], "Si9": [3.67, -0.1, 1.7], "O222": [-2.04, 2.44, -2.55], "Si3": [1.81, -3.39, 1.69], "Si32": [1.73, -1.23, 4.8]}}, "change of HSE06's formation energy in a cell of twice the area, eV": 0.0}, {"charge": "−2", "formation_energy_eV": {"HSE06": 1.46, "HISS": 1.98, "r²SCAN": 0.58}, "in_HSE06": {"net_spin_moment_mu_B": 0, "atoms": [{"atom": "O274", "bonds_angstrom": {"Si12": 1.707, "Si10": 1.72}, "bond_angles_degrees": [118.2], "iao_charge": -0.95}, {"atom": "Si12", "bonds_angstrom": {"O262": 1.669, "O274": 1.707, "Si24": 2.337, "Si23": 2.359}, "bond_angles_degrees": [81.2, 96.5, 101.7, 112.5, 114.7, 132.2], "iao_charge": 0.92, "iao_charge_in_the_clean_stack": 0.59}, {"atom": "Si20", "bonds_angstrom": {"Si32": 2.348, "Si3": 2.361, "Si9": 2.363}, "bond_angles_degrees": [99.9, 101.8, 103.0], "iao_charge": -0.26, "iao_charge_in_the_clean_stack": -0.11}], "new_bonds_angstrom": {"Si10–O274": 1.72, "Si12–O274": 1.71}, "broken_bonds_angstrom": {"Si12–Si20": 2.79}, "largest_move_of_a_host_atom_angstrom": {"within 5 Å": 0.7, "beyond": 0.23}, "included_correction_for_periodic_images_eV": 0.28, "near_atoms_angstrom": {"O262": [0.11, -0.14, -0.06], "Si12": [-0.79, 0.09, 1.32], "Si177": [-0.21, -0.86, -1.46], "O274": [-2.26, 0.48, 0.54], "O206": [-0.62, 0.21, -2.61], "O237": [-1.46, -1.88, -1.34], "O212": [1.07, -1.77, -1.85], "Si20": [1.52, -1.06, 2.39], "Si23": [-0.28, 2.13, 2.4], "Si24": [-2.21, -1.31, 2.53], "H148": [3.61, -0.13, 0.25], "O227": [1.55, 3.32, 0.01], "Si180": [-2.03, 0.9, -3.0], "O198": [-2.13, 3.27, 0.02], "Si10": [-3.73, 0.14, 1.37], "O263": [-3.26, 0.18, -2.3], "Si9": [3.61, -0.16, 1.75], "O242": [2.05, 0.43, -3.46], "O222": [-2.02, 2.45, -2.56], "Si3": [1.81, -3.3, 1.71], "Si32": [1.72, -1.23, 4.73]}}, "change of HSE06's formation energy in a cell of twice the area, eV": -0.12, "higher_forms_without_the_electronic_search": {"r²SCAN": [{"eV_higher": 0.05, "net_spin_moment_mu_B": 0, "new_bonds_angstrom": {"Si8–O274": 1.7, "Si10–O274": 1.73}, "broken_bonds_angstrom": {"Si8–Si14": 2.84}}, {"eV_higher": 0.5, "net_spin_moment_mu_B": 0, "new_bonds_angstrom": {"Si8–O274": 1.73, "Si164–O274": 1.72}}]}}], "to_add_to_HSE06's_formation_energies_eV": {"with O from amorphous SiO₂ that is in equilibrium with the element Si": 4.29}, "charges_tried_and_not_held": {"HSE06": {"+1": "a hole lay in the stack's own filled states, wholly or in part"}, "r²SCAN": {"+1": "a hole lay in the stack's own filled states, wholly or in part"}}, "agreement_of_the_functionals": {"formation_energies_of_one_sign": "2 of 3"}, "run_times": ["r²SCAN relaxation in our DFT code (273 atoms): 68 s on 16 vCPUs (AMD EPYC).", "search of the defect's forms with the learned potential PET-MAD, 2 runs (274 atoms): 383 to 435 s each on 16 vCPUs (Intel Xeon).", "r²SCAN single point with a search for lower states in our DFT code (273 atoms): 159 s on 16 vCPUs (AMD EPYC).", "r²SCAN rough single points on the proposed forms in our DFT code, 7 runs (274 atoms): 40 to 185 s each on 16 vCPUs (AMD EPYC 9755, Intel Xeon 6975P-C, Intel Xeon Platinum 8488C).", "r²SCAN relaxation in our DFT code, 28 runs (273 to 274 atoms): 11 to 23 s each on one H100.", "relaxations with a learned potential, and not DFT, 6 runs (274 atoms): 8 to 16 s each on one shared H100.", "r²SCAN single point with a search for lower states in our DFT code, 4 runs (274 atoms): 11 to 27 s each on one H100.", "HSE06 relaxation in our DFT code (273 atoms): 340 s on 16 vCPUs (AMD EPYC).", "HSE06 single point with a search for lower states in our DFT code (273 atoms): 35 s on one H200.", "HSE06 relaxation in our DFT code, 8 runs (274 to 547 atoms): 16 to 108 s each on one H100.", "HSE06 single point with a search for lower states in our DFT code, 4 runs (274 atoms): 37 to 63 s each on one H100.", "HISS single point with a search for lower states in our DFT code, 3 runs (274 atoms): 52 s each on one H100.", "HISS single point with a search for lower states in our DFT code (273 atoms): 85 s on one H200.", "TASK single point with a search for lower states in our DFT code, 3 runs (274 atoms): 12 to 14 s each on one H100.", "TASK single point with a search for lower states in our DFT code (273 atoms): 125 s on 16 vCPUs (AMD EPYC).", "HSE06 relaxation in our DFT code (546 atoms): 43 s on one H200."]}